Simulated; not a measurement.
{"formula": "Ba2Au3Al5", "space_group": "Ibam", "property": "plasma frequency and Fermi velocity", "method": {"name": "r²SCAN", "program": "The DFT code and BoltzTraP2 26.3.1", "known_error": "In our tests on 28 metals, its plasma frequencies missed the measured ones by 13% in the median and were mostly too high, most of all in the magnets Fe and FeSn, at 1.7 and 2.6 times the measured."}, "notes": ["BoltzTraP2 interpolated the bands from 4017 irreducible k-points. The sums over the Fermi surface are at 300 K, without spin–orbit coupling. The plasma frequency is Drude's, unscreened. All electrons are taken to have one mean free path λ, which isn't calculated. Correlations that make electrons heavier are left out."], "structure": {"cell": {"a": 11.025, "b": 12.818, "c": 6.471}, "sites": [["Ba", "8j", 0.2498, 0.1275, 0], ["Au", "4a", 0, 0, 0.25], ["Au", "8j", 0.126, 0.3776, 0], ["Al", "4b", 0.5, 0, 0.25], ["Al", "8g", 0, 0.2564, 0.25], ["Al", "8j", 0.1271, 0.8794, 0]], "relaxed_in": "r²SCAN", "starting_structure": "a calculated one from the Alexandria database"}, "values": {"plasma_frequency_eV": 3.66, "rms_fermi_velocity_1e5_m_per_s": 4.86, "resistivity_times_mean_free_path_1e-16_ohm_m2": 19.4, "lowest_plasma_frequency_eV": 3.21, "highest_plasma_frequency_eV": 3.95, "resistivity_times_mean_free_path_along_best_axis_1e-16_ohm_m2": 16.8, "resistivity_times_mean_free_path_along_worst_axis_1e-16_ohm_m2": 24.9}, "ground_state": {"method": "r²SCAN", "program": "dft", "energy_above_hull_meV_per_atom": 34, "magnetic_order": "none"}, "notes_on_the_results": {"notes": ["The plasma frequency is 3.95 eV along b, 3.79 along c and 3.21 along a, with a root mean square of 3.66. On their own k-mesh, these sums have 0.50 states per eV and atom at the Fermi level.", "The resistivity times λ is 16.8 × 10⁻¹⁶ Ω m² along c, 18.1 along b and 24.9 along a, with a harmonic mean of 19.4."]}, "run_times": {"this_property": ["r²SCAN single point with band energies, 16 runs (20 atoms, 96 k-points): from 13 s (bands at 38 k-points) to 89 s (bands at 804 k-points) on 16 vCPUs (AMD EPYC), summing to 13 min.", "BoltzTraP2, band interpolation and Boltzmann transport, 5 runs (20 atoms): from 3 s (9 bands, 38 irreducible k-points) to 13 s (9 bands, 1,408 irreducible k-points) on 4 vCPUs (AMD EPYC), summing to 31 s.", "BoltzTraP2, band interpolation and Boltzmann transport (20 atoms, 10 bands, 4,017 irreducible k-points): 56 s on 32 vCPUs (AMD EPYC).", "Together these used 4.1 vCPU-hours."]}}